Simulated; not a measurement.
{"property": "binding energies and charge levels of a defect pair", "host": "monoclinic HfO₂", "formula": "HfO2", "space_group": "P2_1/c", "defect": "In on a site of Hf next to Y on a site of Hf", "symbol": "In_Hf–Y_Hf", "method": "The defects' values and the gaps are calculated by DFT, and not measured. The main ones are the hybrid HSE06's, with PBE0's and r²SCAN's beside them where those were obtained. The program is the DFT code, a plane-wave PAW code, at 420 eV, with one mean-value k-point in each supercell. In every functional the cell is held at r²SCAN's lattice, and the host's sites and the distances between them are r²SCAN's. At each charge r²SCAN relaxed many starts in the small cell (sites, bonds made or broken, spins and random moves), and the best of those in the main cell. HSE06 then relaxed the best few at the charges that might be stable, with further starts where a carrier might settle on one atom. PBE0, whose gap is wider, relaxed HSE06's lowest states again. Charged cells have Kumagai and Oba's correction (Phys. Rev. B 89, 195205), by our own code, with the static permittivity. Band edges are the perfect crystal's in the same functional, a hybrid's from a coarse mesh plus r²SCAN's change to a fine one, and they aren't shifted to the measured gap. As a check of the size, r²SCAN's lowest structures were relaxed again in the large cell. There is no spin–orbit coupling, dispersion term or vibrational energy. Each run's spin is collinear and fixed. Open shells with no net spin were tried only on dangling bonds in a covalent crystal, or where some moments had turned over by themselves. Holes on separate anions were mostly tried only with parallel spins, so their net spin is undecided.", "known_error": "Against 60 measured levels of pairs, most of them in Si and none a deep one in an oxide, this method's HSE06 missed by 0.09 eV on average and by at most 0.42, so close levels or spins may be in the wrong order, and 14 of the 60 came out metastable or at or beyond a band's edge. Against 18 measured binding energies HSE06 missed by 0.21 eV on average and by at most 0.74, nearly always binding too strongly. Other functionals' values weren't checked against measurements. Levels in wide-gap oxides and nitrides are probably less sure, since they move with the share of exact exchange. The large cell moved about 95% of r²SCAN's levels and bindings by 0.09 eV or less, though it tends to move a layered host's further. Searching 61 defects again, with three times the random moves, found a lower state in HSE06 for 5 of them, by 0.2 to 0.5 eV, and at 7 of 183 stable charges.", "definitions": "The two parts are nearest neighbours of their kinds of site, and an interstitial lies beside its partner or on an atom beside it. A binding energy is the separate parts' energy less the pair's, so it's positive where they attract. At a fixed charge the parts share it in the cheapest way that their counted states allow, which may leave a hole (h⁺) or an electron (e⁻) to the crystal. At a given Fermi level each has its own stable charge, and electrons come and go at that level. A neutral defect is the lowest of its neutral state and its charged ones with their carriers given to the crystal, at the band's edge or self-trapped. Each charge has the lowest sites, shape and spin that were found for it, so a level may join states on unlike sites. Levels are thermodynamic. Stable charges, structures and unlabelled values are HSE06's. A level at or just beyond an edge is of a localised state, and may lie inside the real gap, above all where HSE06's is too narrow. Another functional's values are for the same charges, from its own valence band, and may lie outside its own gap. They're left out where no such state was obtained in it, or its lowest isn't counted. A state isn't counted if a carrier has over 30% of its weight spread on the far half of the atoms, so shallow, hydrogen-like levels are missing, and such a donor or acceptor shows as charged across the gap. Nor is one in which the host breaks down at an extreme charge, by joining its anions with more holes than the parts bring or by further atoms leaving their sites, though most that have a milder charge's shape do count, as do most pairs with v_O at +2. Such states weren't searched in full. A state's energy is its cell's less the perfect cell's, with its electrons exchanged at the valence band's top and no reservoir for its atoms. Its nearest atoms are in Å from its middle. An atom's moment is the spin in its share of the cell, which can be a neighbour's dangling bond's. A small v is a vacancy.", "notes_with_values_in_HSE06_unless_they_name_another_method": ["Some of these results are doubtful; see the notes after them."], "band_gap_eV": {"HSE06": 5.69, "PBE0": 6.45, "r2SCAN": 4.59}, "binding_energies": {"at_fixed_charge": [{"reaction": "In_Hf(0) + Y_Hf(0) → In_Hf–Y_Hf(0)", "doubt": "Undecided, since in HSE06 it would move by -0.5 eV with the rearranged states that aren't counted.", "binding_eV": {"HSE06": 1.15, "PBE0": 1.15}}, {"reaction": "In_Hf(-1) + Y_Hf(-1) → In_Hf–Y_Hf(-2)", "binding_eV": {"HSE06": -0.16, "PBE0": -0.16, "r2SCAN": -0.16, "r2SCAN_in_the_large_cell": -0.15}}], "by_fermi_level_in_HSE06": [{"fermi_level": "the host's own trapped hole's", "reaction": "In_Hf(+1) + Y_Hf(+1) + 2 e⁻ → In_Hf–Y_Hf(0)", "doubt": "Undecided, since in HSE06 it would move by -1.2 eV with the rearranged states that aren't counted.", "binding_eV": {"HSE06": 0.76}}, {"fermi_level": "mid-gap", "reaction": "In_Hf(-1) + Y_Hf(-1) → In_Hf–Y_Hf(-2)", "binding_eV": {"HSE06": -0.16}}, {"fermi_level": "the conduction band's bottom", "reaction": "In_Hf(-1) + Y_Hf(-1) → In_Hf–Y_Hf(-2)", "binding_eV": {"HSE06": -0.16}}], "between_neutral_defects_in_HSE06": {"binding_eV": {"HSE06": 1.15}, "with_their_carriers_in_the_crystal": []}, "further_apart_in_r2SCAN": {"charge": -2, "about": "Some pairings beyond nearest neighbours, on the nearest pair's kinds of site, each relaxed once at its spin, with no search. A negative energy means that it's bound more strongly.", "pairings": [{"sites_apart_Å": 4.54, "energy_above_the_nearest_pair_eV": {"r2SCAN": -0.04}}]}}, "stable_charges_in_HSE06": [0, -2], "charge_transition_levels": [{"transition": "(0/-2)", "above_valence_band_eV": {"HSE06": 1.17, "PBE0": 1.56, "r2SCAN": 0.34, "r2SCAN_in_the_large_cell": 0.35}, "below_conduction_band_in_HSE06_eV": 4.51}], "levels_of_metastable_charges_between": [{"transition": "(0/-1)", "above_valence_band_eV": {"HSE06": 1.52, "r2SCAN": 0.45}, "below_conduction_band_in_HSE06_eV": 4.16}, {"transition": "(-1/-2)", "above_valence_band_eV": {"HSE06": 0.82, "r2SCAN": 0.24}, "below_conduction_band_in_HSE06_eV": 4.86}], "parts_alone": {"In_Hf": {"stable_charges_in_HSE06": [1, 0, -1], "charge_transition_levels": [{"transition": "(+1/0)", "above_valence_band_eV": {"HSE06": 0.35, "PBE0": 0.73}, "below_conduction_band_in_HSE06_eV": 5.34}, {"transition": "(0/-1)", "above_valence_band_eV": {"HSE06": 0.57, "PBE0": 0.95, "r2SCAN": 0.09, "r2SCAN_in_the_large_cell": 0.07}, "below_conduction_band_in_HSE06_eV": 5.11}]}, "Y_Hf": {"stable_charges_in_HSE06": [1, 0, -1], "charge_transition_levels": [{"transition": "(+1/0)", "above_valence_band_eV": {"HSE06": 0.25, "PBE0": 0.63}, "below_conduction_band_in_HSE06_eV": 5.44}, {"transition": "(0/-1)", "above_valence_band_eV": {"HSE06": 0.47, "PBE0": 0.85}, "below_conduction_band_in_HSE06_eV": 5.22}]}}, "states": [{"method": "HSE06", "charge": 0, "stable_for_fermi_levels_eV": [0.0, 1.17], "net_spin_μB": 0, "structure": "One In lies on a 7-fold site of Hf, with 6 O at 2.06 to 2.30 Å. One Y lies on a 7-fold site of Hf, with 7 O at 2.16 to 2.34 Å. One O lies between the sites, with 1 O at 1.45 Å and 3 Hf at 2.12 to 2.88 Å. A 3-fold site of O is empty, 2.28 Å from the In, 4.19 Å from the Y and 1.05 Å from the O.", "energy_eV": {"HSE06": 22001.3}, "of_which_Kumagai_Oba_correction_eV": 0, "nearest_atoms": ["In 0.20 -1.02 -1.20", "Y -1.99 1.61 -1.50", "O 0.86 -0.32 1.87", "O 0.76 0.30 3.18", "O 1.96 -1.94 -0.64", "O -0.50 -2.48 -2.55", "O 1.35 0.66 -1.73", "Hf -0.34 1.40 1.54", "O -3.84 0.55 -1.84", "O -1.12 0.14 0.06", "Hf 2.75 -1.40 1.20", "O -3.24 3.26 -0.75", "O -0.91 0.07 -2.82", "O -2.80 2.35 -3.49", "O -0.38 2.85 -2.55", "O -0.91 -2.54 0.14", "O -0.87 2.81 0.17", "O 3.38 0.13 2.53", "O 1.52 -2.90 1.82", "O 1.50 2.30 1.80", "O -1.77 0.15 2.60", "Hf -0.74 -1.00 4.17", "O 3.72 0.19 -0.06"], "next_state_found": {"method": "HSE06", "higher_by_eV": {"HSE06": 0.09}, "net_spin_μB": 0, "structure": "One Y lies on a 7-fold site of Hf, with 7 O at 2.16 to 3.02 Å. One In lies on a 7-fold site of Hf, with 7 O at 2.08 to 2.41 Å. Those two atoms are 3.60 Å apart. Of the host's other atoms, these have drawn together: O–O from 2.79 to 1.46 Å."}}, {"method": "HSE06", "charge": -1, "stable_for_fermi_levels_eV": null, "net_spin_μB": 1, "structure": "One In lies on a 7-fold site of Hf, with 7 O at 2.07 to 2.50 Å. One Y lies on a 7-fold site of Hf, with 7 O at 2.16 to 2.34 Å. Those two atoms are 3.44 Å apart. Its largest moments, in μB, are 0.79 on O.", "energy_eV": {"HSE06": 22002.823}, "of_which_Kumagai_Oba_correction_eV": 0.265}, {"method": "HSE06", "charge": -2, "stable_for_fermi_levels_eV": [1.17, 5.69], "net_spin_μB": 0, "structure": "One In lies on a 7-fold site of Hf, with 7 O at 2.10 to 2.44 Å. One Y lies on a 7-fold site of Hf, with 7 O at 2.16 to 2.35 Å. Those two atoms are 3.97 Å apart.", "energy_eV": {"HSE06": 22003.647}, "of_which_Kumagai_Oba_correction_eV": 0.703, "nearest_atoms": ["In -0.20 1.47 1.32", "Y 0.20 -1.47 -1.32", "O 1.58 0.41 1.61", "O 0.94 3.06 0.55", "O -0.99 0.11 -0.11", "O 2.06 -0.41 -1.00", "O 1.41 -3.12 -2.07", "O 0.55 2.17 3.28", "O -1.83 2.64 2.30", "O -0.51 0.04 -2.81", "O 0.99 -2.19 0.67", "O -1.36 -0.10 2.53", "O -1.44 -2.68 -0.27", "O -0.97 -2.59 -3.01", "O -1.43 2.64 -0.43"], "next_state_found": {"method": "HSE06", "higher_by_eV": {"HSE06": 0.05}, "net_spin_μB": 0, "structure": "One Y lies on a 7-fold site of Hf, with 7 O at 2.16 to 2.33 Å. One In lies on a 7-fold site of Hf, with 7 O at 2.10 to 2.41 Å. Those two atoms are 3.41 Å apart."}}, {"method": "HSE06", "charge": -4, "stable_for_fermi_levels_eV": null, "net_spin_μB": 0, "structure": "One In lies on a 7-fold site of Hf, with 6 O at 2.16 to 2.59 Å. One Y lies on a 7-fold site of Hf, with 7 O at 2.17 to 2.35 Å. Those two atoms are 4.15 Å apart.", "energy_eV": {"HSE06": 22015.745}, "of_which_Kumagai_Oba_correction_eV": 2.05}], "search": {"charges_tried": [-4, -3, -2, -1, 0, 1, 2], "r2SCAN_relaxations_in_the_small_cell": 407, "r2SCAN_relaxations_in_the_main_cell": 42, "HSE06_relaxations": 38}, "host_crystal": {"lattice": "relaxed in r²SCAN", "primitive_cell_Å": ["5.1140 0.0000 -0.0063", "0.0000 5.1815 0.0000", "-0.8642 0.0000 5.2243"], "atoms_Å": ["Hf 0.8923 0.2168 1.5230", "Hf 3.3574 4.9648 3.6950", "Hf 3.7896 2.8075 1.0828", "Hf 0.4602 2.3740 4.1351", "O -0.1845 3.8465 2.7241", "O 4.4343 1.3350 2.4938", "O 4.0022 1.2557 5.1060", "O 0.2476 3.9258 0.1120", "O 1.6318 0.8613 3.4243", "O 2.6180 4.3202 1.7937", "O 2.1859 3.4521 4.4058", "O 2.0639 1.7294 0.8121"], "static_permittivity_in_r2SCAN_xx_yy_zz": [19.8, 18.3, 15.0], "supercells": {"small": {"atoms": 96, "nearest_image_Å": 10.6}, "main": {"atoms": 144, "nearest_image_Å": 12.4, "matrix": [[-1, 2, -1], [1, 2, 1], [2, -1, -1]], "k_point": [0.23, -0.23, -0.208]}, "large": {"atoms": 288, "nearest_image_Å": 15.9}}}, "notes_on_the_results": {"notes_with_values_in_HSE06_unless_they_name_another_method": ["In_Hf–Y_Hf(0) has more of the host's atoms off their sites than at -2, so its further carriers may be held by the rearranged host as much as by the defect.", "In_Hf–Y_Hf(+1) has a state in which atoms of the host have joined or left their sites to take the further holes, which isn't counted. It would lie under the less positive charges for a Fermi level below 0.51 eV.", "In_Hf–Y_Hf(+2) has a state in which atoms of the host have joined or left their sites to take the further holes, which isn't counted. It would lie under the less positive charges for a Fermi level below 0.34 eV.", "In_Hf(+1) has a state in which atoms of the host have joined or left their sites to take the further holes, which isn't counted. It would lie under the less positive charges for a Fermi level below 0.79 eV. The state that is given lies 0.66 eV above it.", "In_Hf(+2) has a state in which atoms of the host have joined or left their sites to take the further holes, which isn't counted. It would lie under the less positive charges for a Fermi level below 0.59 eV.", "Y_Hf(+1) has a state in which atoms of the host have joined or left their sites to take the further holes, which isn't counted. It would lie under the less positive charges for a Fermi level below 0.79 eV. The state that is given lies 0.87 eV above it.", "Y_Hf(+2) has a state in which atoms of the host have joined or left their sites to take the further holes, which isn't counted. It would lie under the less positive charges for a Fermi level below 0.56 eV.", "In HSE06 the host traps a hole by itself, 0.10 eV from the band's edge, so a further one that a defect holds no more than 0.05 eV deeper isn't counted."]}, "run_times": ["search of many r²SCAN relaxations, four at a time, in the small cell, 9 runs (96 atoms): 1,917 to 3,326 s each on 16 vCPUs (AMD EPYC).", "r²SCAN relaxation, in the main cell, 44 runs: 69 to 627 s each on 8 vCPUs (AMD EPYC, Intel Xeon).", "HSE06 band edges, in the primitive cell (12 atoms): 17 s on 32 vCPUs (AMD EPYC).", "r²SCAN band edges, in the primitive cell, 2 runs (12 atoms): 8 to 42 s each on 32 vCPUs (AMD EPYC).", "HSE06 relaxation, in the main cell, 39 runs: 7 to 54 s each on one H100.", "r²SCAN relaxation, in the large cell: 94 s on 32 vCPUs (AMD EPYC).", "r²SCAN relaxation, in the large cell, 3 runs: 7 to 9 s each on one H100.", "PBE0 relaxation, in the main cell, 4 runs: 6 to 20 s each on one H100.", "PBE0 band edges, in the primitive cell (12 atoms): 15 s on 32 vCPUs (AMD EPYC)."]}